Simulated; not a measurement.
{"formula": "Au6ZnSb", "space_group": "C2/m", "property": "plasma frequency and Fermi velocity", "method": {"name": "r²SCAN", "program": "The DFT code and BoltzTraP2 26.3.1", "known_error": "In our tests on 28 metals, its plasma frequencies missed the measured ones by 13% in the median and were mostly too high, most of all in the magnets Fe and FeSn, at 1.7 and 2.6 times the measured."}, "notes": ["BoltzTraP2 interpolated the bands from 3085 irreducible k-points. The sums over the Fermi surface are at 300 K, without spin–orbit coupling. The plasma frequency is Drude's, unscreened. All electrons are taken to have one mean free path λ, which isn't calculated. Correlations that make electrons heavier are left out."], "caution": "The crystal's structure or ground state is in some doubt; see the notes after the results.", "structure": {"cell": {"a": 7.344, "b": 7.166, "c": 6.635, "beta": 121.89}, "sites": [["Au", "4i", 0.2808, 0, 0.4672], ["Au", "8j", 0.1016, 0.2166, 0.7504], ["Zn", "2a", 0, 0, 0], ["Sb", "2b", 0, 0.5, 0]], "relaxed_in": "r²SCAN", "starting_structure": "a calculated one from the Alexandria database"}, "values": {"plasma_frequency_eV": 6.1, "rms_fermi_velocity_1e5_m_per_s": 9.7, "resistivity_times_mean_free_path_1e-16_ohm_m2": 13.2, "lowest_plasma_frequency_eV": 5.68, "highest_plasma_frequency_eV": 6.38, "resistivity_times_mean_free_path_along_best_axis_1e-16_ohm_m2": 12.3, "resistivity_times_mean_free_path_along_worst_axis_1e-16_ohm_m2": 14.8}, "ground_state": {"method": "r²SCAN", "program": "dft", "energy_above_hull_meV_per_atom": 79, "magnetic_order": "none"}, "notes_on_the_results": {"notes": ["The plasma frequency is 6.38 eV along b, 6.23 at 2° from a and 5.68 at 2° from the normal to the ab plane, with a root mean square of 6.10. On their own k-mesh, these sums have 0.28 states per eV and atom at the Fermi level.", "The resistivity times λ is 12.3 × 10⁻¹⁶ Ω m² along b, 12.8 at 2° from a and 14.8 at 2° from the normal to the ab plane, with a harmonic mean of 13.2.", "The remaining notes are on the crystal's structure and ground state.", "The crystal's relaxation moved far from the starting structure."]}, "run_times": {"this_property": ["r²SCAN single point with band energies, 9 runs (8 atoms, 320 k-points): from 10 s (bands at 150 k-points) to 24 s (bands at 1,028 k-points) on 16 vCPUs (AMD EPYC), summing to 2.8 min.", "BoltzTraP2, band interpolation and Boltzmann transport, 4 runs (8 atoms, 4 bands): from 12 s (150 irreducible k-points) to 86 s (3,085 irreducible k-points) on 4 vCPUs (AMD EPYC), summing to 2.2 min.", "Together these used 54 vCPU-minutes."]}}